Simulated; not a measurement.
{"formula": "Na2Pd3O4", "space_group": "Immm", "property": "orbital make-up of the electronic states", "method": {"name": "r²SCAN, with Löwdin's projections of the states", "program": "our DFT code", "known_error": "In our tests on 61 crystals, our DFT code and VASP agreed within 0.05 eV on a centre and 1 point on a share nine times in ten, but another choice of orbitals often changes a share by 10 to 60% of itself, and typically moves a centre by 0.1 eV, or by 0.3 for an early metal's d and 0.7 for a metal's p."}, "notes": ["Our DFT code projects the states on free atoms' orbitals, made orthogonal by Löwdin's method, and our own script averages over energy, so counts and shares are approximate.", "A shell's centre is the mean energy of the middle 80% of its filled states, over all its element's atoms, and its marks are the means around their 10% and 90% points. Its count includes its share of the bonds, so a formally empty shell has one too.", "What a shell has below the lowest energy that is counted, as in the 2s bands of N, O and F, is left out, so its count can be short.", "Energies are from the valence-band top, and states are counted down to −12 eV. A shell may have gaps between its marks, so its centre is a mean and needn't be a level. Weight in a distant band can pull a mark far out, and the centre too.", "The shares of the highest filled and the lowest empty state are means over any states that are degenerate with them. Those within 0.3 eV can differ, since a flatter band nearby can outweigh that state.", "The rest of the states lies in shells that aren't named, such as most elements' outer s, or in no orbital, as between the atoms. Most metals' empty p shells aren't projected on, so their neighbours' counts and shares take in part of that weight."], "caution": "The crystal's structure or ground state is in some doubt; see the notes after the results.", "structure": {"cell": {"a": 3.056, "b": 5.467, "c": 13.136}, "sites": [["Na", "4i", 0, 0, 0.2018], ["Pd", "2b", 0, 0.5, 0.5], ["Pd", "4j", 0.5, 0, 0.3932], ["O", "8l", 0, 0.2464, 0.3842]], "relaxed_in": "r²SCAN", "starting_structure": "a calculated one from the Materials Project"}, "values": {"filled_shells": {"Pd 4d": {"electrons_per_atom": 8.6, "centre_eV": -3.04, "lower_mark_eV": -6.4, "upper_mark_eV": -1.3}, "O 2p": {"electrons_per_atom": 5.0, "centre_eV": -4.76, "lower_mark_eV": -6.8, "upper_mark_eV": -1.6}}, "shares_within_0.3_eV_of_the_valence_band_top_percent": {"Pd 4d": 74, "O 2p": 19, "the rest": 7}, "shares_within_0.3_eV_of_the_conduction_band_bottom_percent": {"Pd 4d": 57, "O 2p": 30, "the rest": 13}, "shares_of_the_highest_filled_state_percent": {"Pd 4d": 72, "O 2p": 22, "the rest": 6}, "shares_of_the_lowest_empty_state_percent": {"Pd 4d": 60, "O 2p": 29, "the rest": 11}}, "ground_state": {"method": "r²SCAN", "program": "our DFT code", "energy_above_hull_meV_per_atom": 0, "magnetic_order": "none"}, "notes_on_the_results": {"notes": ["The remaining notes are on the crystal's structure and ground state.", "In our tests on compounds of Rh, Ir, Pd, Pt or Au with oxygen or a halogen, so narrow a gap in r²SCAN was typically 45 to 65% narrower than HSE06's, which may itself be too wide."]}, "run_times": {"this_property": ["Our DFT code, r²SCAN single point with density of states (9 atoms, 10×10×10 k-mesh, 19×19×19 k-mesh for the density of states): 31 s on 16 vCPUs (AMD EPYC)."]}}